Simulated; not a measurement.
{"formula": "CsMnP", "space_group": "P4/nmm", "property": "phonon spectrum", "method": {"name": "harmonic phonons by finite displacements in r²SCAN+rVV10", "program": "The DFT code for the forces and phonopy 4.13 for the interpolation, with our own scripts for the force constants and sums", "known_error": "In our tests of r²SCAN on magnetic insulators, mostly with a U, the highest optical frequency at Γ, without any longitudinal shift, was typically 1% from the measured one and at worst 35% (17 crystals), and the entropy, which lacks the spins' part, up to 22% too low (4)."}, "notes": ["The force constants are from frozen waves at 6 distinct wavevectors, on a superlattice that is at least 8 Å across.", "In its magnetic state the force constants repeat in a cell 2 times the primitive one, in which modes are counted.", "The LO–TO splitting is from Born charges and ε∞ found by perturbation theory with PBEsol+U, on the crystal as relaxed in PBEsol+U, with a U of 3.9 eV on Mn, so the longitudinal modes and the highest frequency are less sure than the rest.", "The modes are counted in a larger cell than the crystal's primitive one, and each wave holds several of the crystal's own. So Γ, the zone's boundary and a wave that doubles the cell are here the larger cell's, and no frequency counts as the crystal's value at one of those.", "The sums over the modes are given whether or not the crystal survives to each temperature, and leave out anharmonicity, thermal expansion and the spins' part.", "An instability between the calculated wavevectors could be missed, as could a weak one to a uniform strain.", "The Debye temperature is that of a Debye spectrum with the same mean frequency, and can lie far from the usual one, which rests on the sound waves.", "Wavevectors q are in the reciprocal axes of the conventional cell.", "The remaining notes are on the crystal's structure and ground state.", "Without a U, the gap in r²SCAN+rVV10 of a compound with moments on an open d shell can be several times too narrow.", "r²SCAN+rVV10 can choose the wrong magnetic order, or give one to a crystal that really has none."], "caution": "Some of these results are doubtful; see the notes after them.", "structure": {"origin_choice": 2, "cell": {"a": 4.223, "c": 8.854}, "sites": [["Cs", "2c", 0.25, 0.25, 0.3483], ["Mn", "2a", 0.75, 0.25, 0], ["P", "2c", 0.25, 0.25, 0.8519]], "relaxed_in": "r²SCAN+rVV10", "starting_structure": "a calculated one from the Materials Project"}, "values": {"has_imaginary_modes": false, "highest_frequency_cm-1": 319, "dispersion_in_the_larger_cell_cm-1": {"(ζ, 0, 0)": {"ζ = 0": [0, 0, 0, 29, 29, 33, 52, 52, 63, 63, 73, 86, 87, 89, 89, 91, 111, 130, 155, 155, 155, 155, 166, 166, 257, 258, 270, 270, 270, 270, 274, 274, 274, 294, 302, 319], "ζ = 1/4*": [33, 44, 48, 53, 53, 55, 61, 62, 62, 71, 74, 82, 97, 97, 115, 116, 116, 121, 148, 148, 167, 168, 172, 174, 249, 250, 269, 270, 271, 271, 274, 274, 281, 283, 298, 307], "ζ = 1/2": [57, 57, 59, 59, 59, 59, 59, 59, 76, 76, 81, 81, 126, 126, 126, 126, 127, 127, 128, 128, 183, 183, 183, 183, 257, 257, 258, 258, 272, 272, 272, 272, 277, 277, 278, 278]}, "(ζ, ζ, 0)": {"ζ = 0": [0, 0, 0, 29, 29, 33, 52, 52, 63, 63, 73, 86, 87, 89, 89, 91, 111, 130, 155, 155, 155, 155, 166, 166, 257, 258, 270, 270, 270, 270, 274, 274, 274, 294, 302, 319], "ζ = 1/4*": [50, 52, 55, 58, 59, 63, 66, 67, 69, 70, 78, 85, 115, 115, 116, 116, 135, 137, 160, 160, 162, 162, 169, 170, 249, 249, 263, 263, 268, 269, 269, 270, 279, 281, 296, 300], "ζ = 1/2": [61, 61, 62, 62, 74, 74, 76, 76, 76, 76, 76, 76, 136, 136, 136, 136, 163, 163, 163, 163, 165, 165, 165, 165, 260, 260, 260, 260, 266, 266, 266, 266, 272, 272, 272, 272]}, "(0, 0, ζ)": {"ζ = 0": [0, 0, 0, 29, 29, 33, 52, 52, 63, 63, 73, 86, 87, 87, 89, 89, 124, 130, 155, 155, 155, 155, 166, 166, 257, 258, 270, 270, 270, 270, 274, 274, 274, 274, 302, 307], "ζ = 1/8*": [10, 10, 11, 26, 26, 29, 54, 54, 62, 62, 76, 84, 87, 87, 89, 89, 125, 129, 155, 155, 155, 155, 165, 166, 257, 258, 270, 270, 270, 270, 274, 274, 274, 274, 302, 305], "ζ = 1/4": [18, 18, 18, 18, 21, 21, 58, 58, 58, 58, 80, 80, 88, 88, 88, 88, 127, 127, 155, 155, 155, 155, 165, 166, 257, 257, 270, 270, 270, 270, 274, 274, 274, 274, 302, 302]}}, "density_of_states": {"bin_width_cm-1": 20, "percent_of_modes": [0, 2, 11, 17, 5, 5, 9, 6, 11, 1, 0, 0, 7, 21, 5, 1]}, "mean_frequency_cm-1": 159, "mean_frequency_by_element_cm-1": {"Cs": 68, "Mn": 171, "P": 238}, "debye_temperature_of_the_mean_frequency_K": 305, "widest_gap_cm-1": 65, "branch_groups": [{"branches": 24, "range_cm-1": [0, 184], "kinetic_energy_percent": {"Cs": 50, "Mn": 39, "P": 11}}, {"branches": 12, "range_cm-1": [249, 319], "kinetic_energy_percent": {"P": 78, "Mn": 22}}], "zero_point_energy_meV_per_atom": 29.6, "vibrational_free_energy_meV_per_atom": {"50 K": 29, "100 K": 23, "200 K": 1, "298 K": -32, "600 K": -176, "1000 K": -427}, "vibrational_entropy_J_per_K_mol_atoms": {"50 K": 5.5, "100 K": 14.3, "200 K": 27.7, "298 K": 36.8, "600 K": 53.7, "1000 K": 66.3}, "isochoric_heat_capacity_J_per_K_mol_atoms": {"50 K": 9.0, "100 K": 16.3, "200 K": 21.9, "298 K": 23.5, "600 K": 24.6, "1000 K": 24.8}, "isochoric_specific_heat_at_298_K_J_per_g_K": 0.322, "mean_on_site_force_constant_N_per_m": {"Cs": 41, "Mn": 107, "P": 110}, "rms_displacement_along_one_axis_at_298_K_Å": {"Cs": 0.123, "Mn": 0.096, "P": 0.098}, "rms_displacement_along_one_axis_at_0_K_Å": {"Cs": 0.045, "Mn": 0.046, "P": 0.052}, "rms_displacement_by_axis_at_298_K_Å": {"Cs": {"c": 0.116, "perpendicular to c": 0.127}, "Mn": {"c": 0.108, "perpendicular to c": 0.09}, "P": {"c": 0.111, "perpendicular to c": 0.091}}}, "ground_state": {"method": "r²SCAN+rVV10", "program": "dft", "energy_above_hull_meV_per_atom": 0, "magnetic_order": "antiferromagnetic"}, "notes_on_the_results": {"notes": ["At Γ the optical modes are at 29 (×2), 33, 52 (×2), 63 (×2), 73, 86, 87 (×2), 89 (×2), 111, 130, 155 (×2), 155 (×2), 166 (×2), 257, 258, 270 (×2), 270 (×2), 274 (×2), 274 (×2), 294 and 302 cm⁻¹. That is without the field of a longitudinal wave, with which the highest is 319 cm⁻¹.", "On the zone's boundary, where a wave doubles the cell, the lowest mode at each point is 18 cm⁻¹ at q = (0, 0, 1/4), 57 cm⁻¹ at q = (1/2, 0, 0), 58 cm⁻¹ at q = (1/2, 0, 1/4), 61 cm⁻¹ at q = (1/2, 1/2, 0) and 61 cm⁻¹ at q = (1/2, 1/2, 1/4). The softest has 59% of its kinetic energy on Cs, 26% on Mn and 15% on P, and moves the atoms mostly perpendicular to c.", "The displacements are rough, since they rest on long waves that slide layers, chains or molecules past one another.", "The forces are those of its calculated antiferromagnetic order at 0 K.", "The dispersion's lines are in the reciprocal axes of the conventional cell, and run from Γ up to the wave that doubles the cell in which modes are counted, so each point also has the modes that are folded onto it. A point with * is interpolated, which is least sure for the lowest branches, and can make a real mode imaginary. At ζ = 0 the longitudinal modes have their shift for that direction. On a superlattice under 10 Å across, a low mode with * can be off by half or more, as one was in our test of HfVGe.", "The remaining notes are on the crystal's structure and ground state.", "The crystal's relaxation moved far from the starting structure."]}, "run_times": {"this_property": ["r²SCAN+rVV10 single point, 34 runs (spin-polarised): from 23 s (24 atoms, 128 k-points) to 2.4 min (48 atoms, 64 k-points) on 16 vCPUs, summing to 54 min.", "PBEsol+U single point (24 atoms, 32 k-points, spin-polarised): 16 s on 4 vCPUs (AMD EPYC).", "PBEsol+U single point (24 atoms, 72 k-points, spin-polarised): 11 s on 16 vCPUs (AMD EPYC).", "PBEsol+U relaxation (24 atoms, 32 k-points, spin-polarised, 5 steps): 17 s on 16 vCPUs (AMD EPYC).", "PBEsol+U single point with band energies, 2 runs (24 atoms, 72 k-points, spin-polarised): 14 s (bands at 6 k-points) and 27 s (bands at 34 k-points) on 16 vCPUs (AMD EPYC).", "PBEsol+U DFPT permittivity and Born charges with their ground state (24 atoms, 49 k-points, further k-points of its own for the field's response, spin-polarised): 1.7 min on 16 vCPUs (AMD EPYC).", "phonopy, phonon spectrum and thermal properties from given force constants (12 atoms): 2 s on 4 vCPUs (AMD EPYC).", "phonopy, phonon density of states from given force constants (12 atoms): 2 s on 4 vCPUs (AMD EPYC).", "phonopy, phonon dispersion from given force constants (12 atoms): 2 s on 4 vCPUs (AMD EPYC).", "Together these used 15 vCPU-hours."]}}